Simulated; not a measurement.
{"formula": "NaMoO3F", "space_group": "P2_1/m", "property": "orbital make-up of the electronic states", "method": {"name": "r²SCAN, with Löwdin's projections of the states", "program": "our DFT code", "known_error": "In our tests on 61 crystals, our DFT code and VASP agreed within 0.05 eV on a centre and 1 point on a share nine times in ten, but another choice of orbitals often changes a share by 10 to 60% of itself, and typically moves a centre by 0.1 eV, or by 0.3 for an early metal's d and 0.7 for a metal's p."}, "notes": ["Our DFT code projects the states on free atoms' orbitals, made orthogonal by Löwdin's method, and our own script averages over energy, so counts and shares are approximate.", "A shell's centre is the mean energy of the middle 80% of its filled states, over all its element's atoms, and its marks are the means around their 10% and 90% points. Its count includes its share of the bonds, so a formally empty shell has one too.", "What a shell has below the lowest energy that is counted, as in the 2s bands of N, O and F, is left out, so its count can be short.", "Energies are from the valence-band top, and states are counted down to −12 eV. A shell may have gaps between its marks, so its centre is a mean and needn't be a level. Weight in a distant band can pull a mark far out, and the centre too.", "The shares of the highest filled and the lowest empty state are means over any states that are degenerate with them. Those within 0.3 eV can differ, since a flatter band nearby can outweigh that state.", "The rest of the states lies in shells that aren't named, such as most elements' outer s, or in no orbital, as between the atoms. Most metals' empty p shells aren't projected on, so their neighbours' counts and shares take in part of that weight.", "The remaining notes are on the crystal's structure and ground state.", "In a wide-gap oxide of Ti, V, Nb, Ta, Mo or W, the gap in r²SCAN is typically 0 to 15% below the measured edge of absorption, by our tests."], "structure": {"cell": {"a": 6.497, "b": 3.677, "c": 7.222, "beta": 110.73}, "sites": [["Na", "2e", 0.0989, 0.25, 0.2027], ["Mo", "2e", 0.3909, 0.25, 0.7807], ["O", "2e", 0.2045, 0.25, 0.547], ["O", "2e", 0.5953, 0.25, 0.1311], ["O", "2e", 0.6385, 0.25, 0.7445], ["F", "2e", 0.1331, 0.25, 0.8967]], "relaxed_in": "r²SCAN", "starting_structure": "a calculated one from the Materials Project"}, "values": {"filled_shells": {"Mo 4d": {"electrons_per_atom": 3.3, "centre_eV": -3.69, "lower_mark_eV": -5.1, "upper_mark_eV": -2.1}, "O 2p": {"electrons_per_atom": 4.7, "centre_eV": -1.98, "lower_mark_eV": -4.5, "upper_mark_eV": -0.2}, "F 2p": {"electrons_per_atom": 5.7, "centre_eV": -2.09, "lower_mark_eV": -3.9, "upper_mark_eV": -1.1}}, "shares_within_0.3_eV_of_the_valence_band_top_percent": {"O 2p": 93, "F 2p": 6, "the rest": 1}, "shares_within_0.3_eV_of_the_conduction_band_bottom_percent": {"Mo 4d": 62, "O 2p": 30, "F 2p": 2, "the rest": 6}, "shares_of_the_highest_filled_state_percent": {"O 2p": 93, "F 2p": 6, "the rest": 1}, "shares_of_the_lowest_empty_state_percent": {"Mo 4d": 64, "O 2p": 24, "F 2p": 2, "the rest": 11}}, "ground_state": {"method": "r²SCAN", "program": "our DFT code", "energy_above_hull_meV_per_atom": 0, "magnetic_order": "none"}, "run_times": {"this_property": ["Our DFT code, r²SCAN single point with density of states (12 atoms, 112 k-points, 1,080-point k-mesh for the density of states): 11 s on 16 vCPUs (AMD EPYC)."]}}